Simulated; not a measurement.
{"film": "amorphous InGaZnO₄", "defect": "one added H", "method": "Plane-wave PAW DFT in VASP 6.6.1, with the potentials In_d, Ga_d_GW, Zn, O and H, at 450 eV, in a periodic amorphous cell of about 72 metal atoms, made self-consistent at the one k-point (¼, ¼, ¼). Each run begins with a rough one in PBEsol, which in a charged cell gives a BRMIX warning, as it starts from neutral atoms. Every run is a single point at a structure that r²SCAN relaxed in our DFT code, in a cell that a learned potential had quenched. A defect's structure is a minimum from a search about one site. It needn't be the lowest there, nor its charge the stable one. The cell has one defect for about 100 O, and a uniform background cancels any charge. Its O are matched to the perfect film's by the least movement, which also names any vacant site, and a distance from the defect is from the nearest of that site and its H. r²SCAN and LAK are meta-GGAs, and HSE06 is a screened hybrid. A shift is a core electron's binding energy, as XPS sees it, less its element's mean in the perfect cell. An initial-state shift has no hole, and is that of the depth of r²SCAN's 1s level, for the metals too. A shift with the hole comes from the cost in total energy of taking an electron from one atom's O 1s, In 3d, Ga 2p or Zn 2p shell and out of the cell, while the valence electrons relax, without spin, and the atoms and the other core electrons are held. That cost less the 1s level's depth is set against its mean over eight O, or two atoms of that metal, drawn at random from the perfect cell, and the difference is added to the initial-state shift. A defect's cell is aligned with the perfect one on the levels of the half of the atoms that lie furthest from the defect. The atoms described are any hydroxyl's O, the nearest metal to any H on metal and, where electrons are trapped, the nearby metal or pair of metals whose spheres gain most s electrons in r²SCAN. Beside an H, those must also match the metals that hold the electrons in our DFT code. If that leaves no O or no metal, the most changed one is added, which is that within 4 Å whose 1s level the defect moves most, up or down. In, Ga and Zn count as bonded to O within 2.65, 2.35 and 2.5 Å, and to H within 2.45, 2.2 and 2.25, and H to O within 1.3.", "film's_making": "The film is modelled by 8 cubic, periodic and stoichiometric cells of 168 atoms, with no surface and no hydrogen of their own. A learned potential cooled each from a melt, at 10 K/ps from 1,900 to 700 K, at no pressure. r²SCAN relaxed the cells to zero pressure, though a cube keeps a shear stress of about 1 GPa, and aged them: it put a vacancy (neutral, and +2) or a proton at each O, or a hydride beside each metal atom, relaxed, undid that and relaxed again, and kept any form that was over 0.04 eV lower with no O–O or metal–metal bond. A wider search can still find lower ones. A sputtered or ALD film isn't made so, and its structure may differ.", "known_errors": "An initial-state shift can have the wrong sign beside a defect: in our first 450 or so defects, r²SCAN's hole added 0.4 to 1.0 eV at a hydroxyl, and took 0.3 to 1.0 eV from a metal with trapped electrons, 0.2 ± 0.1 from a hydride's metal and 0.1 ± 0.2 from an O beside a vacancy. Beside a charged defect that was alone, with no free carriers, the shifts would be roughly 0.2 eV higher for each positive charge and lower for each negative one, which can be 100% of them, and that isn't added. The few drawn atoms leave the zero of the shifts with a hole unsure by about 0.04 eV, or 8% of a shift of 0.5 eV. In five defects' cells, a cutoff of 600 eV or four k-points moved r²SCAN's shifts by at most 0.01 eV, or 2% of their mean size. Between gases, such shifts were within about 5% of those of PySCF with all electrons, though each metal had only two or three gases. No larger cell was tried, and no second code has repeated a film.", "lab_check": "Against hydroxyls' measured O 1s shifts in eight crystalline hydroxides and oxyhydroxides, r²SCAN's were 14% (0.16 eV) off on average, mostly too small, which passes our bar of 25%. LAK's and HSE06's were 12% off. In amorphous InGaZnO₄, ZnGa₂O₄ and ZnAl₂O₄, seven separations of O 1s from a metal's line, less the same in that metal's own oxide, were 92% (0.23 eV) off in r²SCAN, which misses that bar, though the sources themselves scatter by 0.1 to 0.3 eV. The shifts of metal–metal bonds in GaSe and InSe had the right sign and were 33% too small, but are too few for a test. No shift at a vacancy or a hydride was checked.", "series": "XPS shifts: added H atoms in amorphous InGaZnO₄", "cell": {"name": "cell 6, site 92", "atoms_with_no_defect": "In24 Ga24 Zn24 O96", "side_Å": 12.75, "film's_density_g/cm³": 5.84}, "charge": "−1", "hydrogen_is": "H on metal", "atoms_within_4_Å_of_the_defect_or_described_below,_by_their_numbers_in_this_cell,_xyz_in_Å": "H 168: 0.00 0.00 0.00; Zn 60: -0.92 -1.44 0.01; Ga 31: 0.04 0.67 1.67; O 104: 1.90 0.44 1.45; O 136: -0.68 1.50 -1.80; O 92: -1.57 -0.48 1.81; O 120: 0.73 -2.47 0.40; O 90: -1.02 2.14 1.14; Zn 66: 2.32 -1.40 -0.03; O 100: 2.38 0.08 -1.54; O 106: -1.84 -1.32 -1.80; Ga 40: 1.06 1.24 -2.43; Zn 50: 2.58 1.43 -0.13; Ga 38: -2.20 0.47 -1.96; Zn 53: -0.59 3.06 -0.54; O 141: 1.58 2.68 -1.24; In 6: -2.93 1.15 1.33; O 143: 0.86 -0.42 -3.41; O 162: -3.42 1.02 -0.70; O 103: 0.08 1.16 3.48; O 116: -2.48 -2.69 0.39; Zn 52: -0.73 -1.64 -3.32; Zn 59: 0.66 -3.60 -1.30", "about_this_form": ["This form came from a search for H on metal, which usually isn't the lowest at this charge: in r²SCAN a hydroxyl beside a metal–metal bond is often lower."], "atoms": [{"line": "O 1s of atom 92", "is": "the most changed O within 4 Å", "neighbours_(and_how_many_O_each_metal_has)": "Ga at 1.98 Å (4 O), In at 2.10 Å (5 O), Zn at 2.14 Å (4 O), In at 2.18 Å (5 O)", "from_the_defect_Å": 2.45, "in_the_perfect_film": "Ga at 1.93 Å (4 O), Zn at 2.03 Å (4 O), In at 2.19 Å (5 O), In at 2.27 Å (5 O)", "moved_from_there_Å": 0.32, "initial-state_shift_in_r²SCAN_eV": 0.06, "of_which_the_change_from_the_perfect_film_eV": -0.71, "shift_with_the_hole_eV": {"r²SCAN": -0.12, "LAK": -0.13, "HSE06": -0.12}}, {"line": "Zn 2p of atom 60", "is": "the nearest metal to an H on metal", "neighbours": "O at 1.98, 2.03, 2.04 and 2.14 Å; H at 1.71 Å; nearest metal Ga at 2.84 Å", "from_the_defect_Å": 1.71, "in_the_perfect_film": "O at 1.91, 1.93, 1.98 and 2.03 Å; nearest metal Zn at 2.92 Å", "moved_from_there_Å": 0.23, "initial-state_shift_in_r²SCAN_eV": 0.17, "of_which_the_change_from_the_perfect_film_eV": -0.14, "shift_with_the_hole_eV": {"r²SCAN": -0.13, "LAK": -0.15, "HSE06": -0.14}}], "other_atoms_within_4_Å": {"columns": "the atom (and its neighbours), its distance from the defect in Å, its initial-state shift in r²SCAN, and the change in that from the perfect film, in eV", "rows": ["Ga 31 (4 O and 1 H, was 4 O) 1.80 -0.09 -0.26", "O 104 (Ga2Zn2) 2.43 -0.13 -0.38", "O 136 (Ga2Zn2) 2.44 0.06 0.05", "O 120 (Zn4) 2.61 -0.15 -0.26", "O 90 (InGaZn2) 2.62 -0.29 -0.23", "Zn 66 (5 O) 2.71 -0.15 0.00", "O 100 (Ga2Zn2) 2.83 -0.24 -0.07", "O 106 (InGaZn2, was GaZn2) 2.89 0.36 -0.07", "Ga 40 (5 O) 2.93 0.17 0.05", "Zn 50 (4 O) 2.95 -0.05 -0.10", "Ga 38 (4 O) 2.98 -0.06 0.05", "Zn 53 (5 O) 3.16 -0.22 0.01", "O 141 (InGaZn2) 3.35 0.18 -0.05", "In 6 (5 O) 3.42 0.17 -0.18", "O 143 (InGa2Zn) 3.55 0.44 -0.01", "O 162 (InGaZn) 3.63 0.08 -0.10", "O 103 (Ga2Zn) 3.67 -0.32 -0.31", "O 116 (In2GaZn) 3.68 0.12 -0.14", "Zn 52 (4 O) 3.78 0.26 0.03", "Zn 59 (4 O) 3.88 0.34 -0.12"]}, "initial-state_shifts_in_r²SCAN_of_the_cell's_96_O": {"mean_change_from_the_perfect_film_of_the_12_within_4_Å_eV": -0.19, "greatest_eV": {"here": 0.8, "at_the_same_sites_in_the_perfect_film": 0.78}, "number_over_+0.8_eV": {"here": 0, "at_the_same_sites_in_the_perfect_film": 0}}, "rough_addition_to_the_shifts_beside_the_defect_if_it_were_alone,_with_no_background_or_free_carriers,_as_a_point_charge_in_the_film's_calculated_static_permittivity_eV": -0.2, "mean_seconds_for_one_hole_on_16_vCPUs,_with_the_last_two_starting_from_r²SCAN's_orbitals": {"the start in PBEsol": 168, "r²SCAN": 299, "LAK": 316, "HSE06": 1850}, "run_times": ["r²SCAN ground state, with core levels and field gradients, in VASP, 2 runs (168 to 169 atoms): 497 to 1,223 s each on 16 vCPUs (Intel Xeon).", "single points with a core hole in r²SCAN, then LAK, then HSE06, in VASP, 2 runs (169 atoms): 2,430 to 2,839 s each on 16 vCPUs (AMD EPYC, Intel Xeon).", "LAK ground state, with core levels and field gradients, in VASP (169 atoms): 809 s on 16 vCPUs (AMD EPYC).", "HSE06 ground state, with core levels and field gradients, in VASP (169 atoms): 3,079 s on 16 vCPUs (Intel Xeon)."]}